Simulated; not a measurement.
{"fragment": "Co(PF3)3", "formula": "CoP3F9", "face": "CoSi₂(110)", "about": "Part of a network of reactions for the thermal atomic layer deposition of CoSi2 on itself. The slab was cut from the crystal at rev-vdW-DF2's lattice (a = 5.349 Å), and is 7.6 Å thick, with its lowest 60% of atoms held and Co and Si outermost. In rev-vdW-DF2 its surface energy is 16% above that of the lowest face that was tried, (111), at chemical potentials midway between those of the film's equilibria with its two neighbouring solids. In rev-vdW-DF2's tests of this slab with Cl, CO and an adatom, a finer k-mesh than the energies' moved an energy of adsorption by up to 0.03 eV (1.8%), a wider cell (where the site was the same) by 0.02 eV (1.3%), and more held layers by 0.03 eV (1.8%), where the percentages are of those energies' mean size.", "method": "Plane-wave PAW DFT. rev-vdW-DF2 made the structures and vibrations, from starts that learned potentials proposed, and r²SCAN+rVV10, optB88-vdW and RPBE are single points on those structures. optB88-vdW is close kin to rev-vdW-DF2, so their agreement shows little, and RPBE has no dispersion, so it binds large fragments too weakly. A star marks what is adsorbed. Each fragment is alone in its cell on a clean face, where a film that grows is crowded and rough. Energies are electronic, with no zero-point energy unless they say so. The slab is Co40Si80, with its lowest 72 atoms held, in a cell of 1.62 nm² by 25 Å, with a dipole correction. Its k-mesh is 2×2 shifted for structures and 2×2 shifted for energies, which are extrapolated from a Gaussian smearing of 0.2 eV. Each energy had a search for lower electronic states. rev-vdW-DF2's also tested for a magnet, and the other methods have spin only where it found one. Free molecules and solids were relaxed in rev-vdW-DF2 too, in cells and meshes of their own, and each method has one cutoff for them and the slab. Atoms count as bonded within 1.22 times the sum of their covalent radii plus 0.1 Å, and hollows of different stacking aren't told apart. Wavenumbers are with the slab held still, so by the reduced mass the stretch of a bond to one of its atoms is too low, by up to about half where that atom is much the lighter.", "search": "The learned potential PET-MAD relaxed 112 starts, which were made by docking it at random sites. It then tried 96 changes to the lowest. Another learned potential relaxed 144 more starts. DFT relaxed 2 of the proposed structures.", "known_errors": ["Against 9 binding energies of H, O and small molecules on Ru, Rh and Ir, derived from measurements, the mean absolute error was 0.33 eV (29% of the mean size) in rev-vdW-DF2, 0.49 (43%) in r²SCAN+rVV10, 0.33 (29%) in optB88-vdW and 0.29 (25%) in RPBE. In rev-vdW-DF2, all of them were too strong. RPBE's error is mostly that of NH₃ and two alkanes, which it binds too weakly or not at all. In rev-vdW-DF2, 7 differences between them of over 0.2 eV (0.61 on average) were 25% off, and 100% had the right sign. So rev-vdW-DF2 missed our pass mark (0.2 eV and 25%, with differences under 50% off and 85% right in sign). Trends between faces are barely tested. No measured case had a halogen, a precursor or a large ligand, or was on Mo or a compound.", "In all 26 whole reactions that were checked against tabulated enthalpies (of metal halides, carbonyls and RuO₄), all four methods put the way from the gaseous precursor to the film too far uphill, by a mean 1.6 to 1.9 eV a molecule (47% to 57% of the mean size). Their spread doesn't show this error, and how it's shared among the steps is unknown.", "A random 75 early fragments were searched again, about three times as hard and from another seed. In rev-vdW-DF2 that found a state over 0.1 eV lower (3% of a mean formation energy) in 6 of them, by at most 0.8 eV. The larger ones among them had had about 50 to 65 starts on PET-MAD, where later ones have 112."], "first_starts_that_became_something_else_on_PET-MAD": {"Co(PF2)(PF3)2* + F*": 31, "Co(PF2)2(PF3)* + 2 F*": 21, "Co(PF)(PF3)2* + 2 F*": 8, "Co(PF2)(PF)(PF3)* + 3 F*": 5, "others": 18}, "formation_energy_eV": {"reaction": "Co(solid) + 9 HF(g) + 3 PH3(g) → Co(PF3)3* + 9 H2(g)", "rev-vdW-DF2": -7.69, "r²SCAN+rVV10": -8.54, "optB88-vdW": -8.11, "RPBE": -4.83, "range": "3.71 eV, 51% of their mean size (0.85 eV without RPBE)", "signs": "agree"}, "in_rev-vdW-DF2": {"bonded": "Co to 2 Co and 2 Si", "bonds_to_the_slab_Å": {"Co1–Si(s)": [2.35, 2.35], "Co1–Co(s)": [2.68, 2.68]}, "own_bonds_Å": {"Co1–P3": 2.08, "F2–P3": 1.58, "P3–F4": 1.58, "P3–F5": 1.58, "Co1–P7": 2.08, "F6–P7": 1.58, "P7–F8": 1.58, "P7–F9": 1.58, "Co1–P11": 2.09, "F10–P11": 1.58, "P11–F12": 1.58, "P11–F13": 1.58}, "bader_charge_e": -0.31, "bader_charges_e": {"Co1": -0.12, "F2": -0.82, "P3": 2.33, "F4": -0.79, "F5": -0.81, "F6": -0.81, "P7": 2.33, "F8": -0.82, "F9": -0.79, "F10": -0.81, "P11": 2.35, "F12": -0.79, "F13": -0.81}, "work_function_eV": {"clean": 5.1, "with_it": 5.29}, "d_band_centre_of_the_bonded_atoms_when_clean_eV": -1.16, "largest_move_of_a_slab_atom_Å": 0.1, "wavenumbers_cm-1": "16 38 40 53 56 58 71 77 86 96 100 142 170 189 195 207 214 216 315 319 328 331 335 362 373 381 387 488 494 500 788 793 793 804 814 822 823 835 855", "poses_and_their_eV_above_it_on_the_structures_mesh": [["Co to 2 Co and 2 Si", 0.0], ["Co to 2 Co and 2 Si", 0.1]], "structure_Å": "Co1 0.00 0.00 1.90; F2 -0.75 3.07 2.56; P3 0.18 1.83 2.87; F4 -0.13 1.78 4.42; F5 1.57 2.58 3.03; F6 -1.89 -2.36 3.02; P7 -1.66 -0.80 2.87; F8 -3.14 -0.35 2.57; F9 -1.70 -0.50 4.43; F10 2.98 -0.62 2.90; P11 1.46 -1.02 3.00; F12 1.33 -0.92 4.57; F13 1.60 -2.59 2.91; Co(s) 1.11 1.55 0.01; Co(s) -1.10 -1.56 0.01; Si(s) 1.11 -0.79 -0.02; Si(s) -1.06 0.75 -0.07"}, "run_times": ["a search for a fragment's poses with the learned potential PET-MAD (133 atoms): 1,598 s on 16 vCPUs (AMD EPYC).", "relaxations with a learned potential, and not DFT (133 atoms): 41 s on one shared H100.", "rev-vdW-DF2 relaxation of a slab, 3 runs (120 to 133 atoms): 55 to 898 s each on 16 vCPUs (AMD EPYC, Intel Xeon).", "rev-vdW-DF2 single point on a slab, with a search for lower electronic states, 3 runs (120 to 133 atoms): 35 to 497 s each on 16 vCPUs (AMD EPYC).", "r²SCAN+rVV10 single point on a slab, with a search for lower electronic states, 2 runs (120 to 133 atoms): 338 to 339 s each on 16 vCPUs (Intel Xeon).", "optB88-vdW single point on a slab, with a search for lower electronic states, 2 runs (120 to 133 atoms): 44 to 94 s each on 16 vCPUs (AMD EPYC, Intel Xeon).", "RPBE single point on a slab, with a search for lower electronic states, 2 runs (120 to 133 atoms): 34 to 92 s each on 16 vCPUs (AMD EPYC, Intel Xeon).", "rev-vdW-DF2 force constants of an adsorbate by finite differences in the DFT code, 3 runs (133 atoms): 480 to 1,528 s each on 16 vCPUs (AMD EPYC, Intel Xeon)."]}